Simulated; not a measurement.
{"formula": "Ir2S3", "space_group": "R-3c", "property": "Bader charges", "method": {"name": "r²SCAN, with Bader's analysis of the density", "program": "our DFT code", "known_error": "In our tests on over 100 crystals, our DFT code's and VASP's mean charges of an element differed by 0.01 e in the median, and by about 0.3 e at most, in perchlorates, where our DFT code's match a calculation with all the electrons."}, "notes": ["A Bader charge is not an oxidation state: in a salt it's usually smaller, and in an alloy it also counts how the atoms share the space.", "Our own script averages the atoms' charges, and gives any maximum of the density on a bond between two like atoms of a non-metal or metalloid to those atoms.", "The values leave out spin–orbit coupling.", "The remaining notes are on the crystal's structure and ground state.", "The gap in r²SCAN is typically 20 to 30% too narrow, by our tests."], "values": {"mean_charges_e": {"Ir": 0.6, "S": -0.4}, "mean_basin_volumes_Å3": {"Ir": 15.8, "S": 16.8}}, "structure": {"cell": {"a": 5.999, "c": 15.771}, "sites": [["Ir", "12c", 0, 0, 0.1483], ["S", "18e", 0.2969, 0, 0.25]], "relaxed_in": "r²SCAN", "starting_structure": "a calculated one from the Materials Project"}, "ground_state": {"method": "r²SCAN", "program": "our DFT code", "energy_above_hull_meV_per_atom": 0, "magnetic_order": "none"}, "run_times": {"this_property": ["Our DFT code, r²SCAN single point with Bader charges (10 atoms, 320 k-points): 19 s on 4 vCPUs (AMD EPYC)."]}}